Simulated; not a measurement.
{"formula": "TbFe6Ga6", "space_group": "Immm", "property": "plasma frequency and Fermi velocity", "method": {"name": "r²SCAN", "program": "Our DFT code and BoltzTraP2 26.3.1", "known_error": "In our tests on 28 metals, its plasma frequencies missed the measured ones by 13% in the median and were mostly too high, most of all in the magnets Fe and FeSn, at 1.7 and 2.6 times the measured."}, "notes": ["BoltzTraP2 interpolated the bands from 9708 irreducible k-points. The sums over the Fermi surface are at 300 K, without spin–orbit coupling. The plasma frequency is Drude's, unscreened. All electrons are taken to have one mean free path λ, which isn't calculated. Correlations that make electrons heavier are left out.", "These are the figures of the magnetic order that is given, and can change much with that order.", "The remaining notes are on the crystal's structure and ground state.", "Tb is calculated as trivalent, with its 4f electrons held in the core, so their moment and levels are left out. Its PAW file is pslibrary's, regenerated with an added f projector that was set by agreement with VASP.", "r²SCAN can give a metal moments that are too large, or that the real one lacks, and can choose the wrong order."], "structure": {"cell": {"a": 5.009, "b": 8.564, "c": 8.62}, "sites": [["Tb", "2a", 0, 0, 0], ["Fe", "4h", 0, 0.2578, 0.5], ["Fe", "8k", 0.25, 0.25, 0.25], ["Ga", "4g", 0, 0.3337, 0], ["Ga", "4i", 0, 0, 0.346], ["Ga", "4j", 0.5, 0, 0.1887]], "relaxed_in": "r²SCAN", "starting_structure": "a calculated one from the Materials Project"}, "values": {"plasma_frequency_eV": 3.09, "rms_fermi_velocity_1e5_m_per_s": 3.67, "resistivity_times_mean_free_path_1e-16_ohm_m2": 22.4, "lowest_plasma_frequency_eV": 2.55, "highest_plasma_frequency_eV": 3.89, "resistivity_times_mean_free_path_along_best_axis_1e-16_ohm_m2": 17.0, "resistivity_times_mean_free_path_along_worst_axis_1e-16_ohm_m2": 27.7, "spin_polarisation_of_current_percent": 65}, "ground_state": {"method": "r²SCAN", "program": "our DFT code", "energy_above_hull_meV_per_atom": 0, "magnetic_order_without_4f_moments": "ferromagnetic"}, "notes_on_the_results": {"notes": ["The plasma frequency is 3.89 eV along b, 2.66 along a and 2.55 along c, with a root mean square of 3.09.", "The resistivity times λ is 17.0 × 10⁻¹⁶ Ω m² along b, 25.8 along a and 27.7 along c, with a harmonic mean of 22.4.", "The mean plasma frequency is 2.81 eV for the majority spin and 1.30 eV for the minority spin, which add in squares. In these sums the two spins have 0.29 and 0.10 states per eV and atom, with root-mean-square velocities of 3.87 and 3.03 × 10⁵ m/s. With one relaxation time, the current's spin polarisation is 65%, in favour of the majority spin."]}, "run_times": {"this_property": ["Our DFT code, r²SCAN single point with band energies, 38 runs (13 atoms, 576 k-points, spin-polarised): from 31 s (bands at 72 k-points) to 85 s (bands at 485 k-points) on 16 vCPUs (AMD EPYC), summing to 39 min.", "BoltzTraP2, band interpolation and Boltzmann transport, 4 runs (13 atoms): from 7 s (15 bands, 72 irreducible k-points) to 18 s (17 bands, 1,245 irreducible k-points) on 4 vCPUs (AMD EPYC), summing to 40 s.", "BoltzTraP2, band interpolation and Boltzmann transport, 2 runs (13 atoms): 41 s (16 bands, 3,357 irreducible k-points) and 7.1 min (17 bands, 9,708 irreducible k-points) on 32 vCPUs.", "Together these used 15 vCPU-hours."]}}